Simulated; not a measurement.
{"formula": "La3SbN", "space_group": "Cmmm", "property": "Bader charges", "method": {"name": "r²SCAN+rVV10, with Bader's analysis of the density", "program": "our DFT code", "known_error": "In our tests on over 100 crystals, our DFT code's and VASP's mean charges of an element differed by 0.01 e in the median, and by about 0.3 e at most, in perchlorates, where our DFT code's match a calculation with all the electrons."}, "notes": ["Sites are numbered by element in the order of the structure's list, and are given only where an element's atoms differ by 0.05 e or more.", "A Bader charge is not an oxidation state: in a salt it's usually smaller, and in an alloy it also counts how the atoms share the space.", "Our own script averages the atoms' charges, and gives any maximum of the density on a bond between two like atoms of a non-metal or metalloid to those atoms.", "Electrons between the atoms, as in an electride, count as an atom's unless the density has a maximum there.", "The values leave out spin–orbit coupling."], "caution": "The crystal's structure or ground state is in some doubt; see the notes after the results.", "structure": {"cell": {"a": 6.96, "b": 15.076, "c": 4.972}, "sites": [["La", "4e", 0.25, 0.25, 0], ["La", "4g", 0.252, 0, 0], ["La", "4j", 0, 0.1384, 0.5], ["Sb", "4j", 0, 0.3639, 0.5], ["N", "4i", 0, 0.1126, 0]], "relaxed_in": "r²SCAN+rVV10", "starting_structure": "a calculated one from the Alexandria database"}, "values": {"mean_charges_e": {"La": 1.18, "Sb": -1.75, "N": -1.8}, "charges_of_unlike_sites_e": {"La1": 1.09, "La2": 1.38, "La3": 1.07}, "mean_basin_volumes_Å3": {"La": 24.8, "Sb": 41.6, "N": 14.6}}, "ground_state": {"method": "r²SCAN+rVV10", "program": "our DFT code", "energy_above_hull_meV_per_atom": 45, "magnetic_order": "antiferromagnetic"}, "notes_on_the_results": {"notes": ["The remaining notes are on the crystal's structure and ground state.", "Another structure of this formula, one from OQMD in space group P6_3/mmc, lies 25 meV per atom below the crystal.", "Only some starts reach its moments, and DFT often gives such a metal moments that the real one lacks, so this one's may not be real."]}, "run_times": {"this_property": ["Our DFT code, r²SCAN+rVV10 single point with Bader charges, 2 runs (20 atoms, 192 k-points, spin-polarised): 2.2 to 3.4 min each on 16 vCPUs (Intel Xeon)."]}}